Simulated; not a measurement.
{"formula": "Y3CoRh", "space_group": "P2_1/m", "property": "magnetic moments under pressure", "method": {"name": "r²SCAN, from cells of slightly less and more volume with the shape and atoms relaxed, at 0 K", "program": "dft", "known_error": "In our tests of r²SCAN on three strongly magnetic metals, the net moment's fall with pressure was within 12% of the measured one in two of them, but three times too small in YFe₂, and in 29 crystals whose d ln m/d ln V was 1 or more, another meta-GGA found no magnetic order in half, and typically differed by a factor of two in the rest."}, "notes": ["The remaining notes are on the crystal's structure and ground state.", "r²SCAN puts the magnetic metals Cr, Fe and Co too low in energy beside many of their compounds, so one that has been made can seem unstable, most of all where that element is among its competing phases.", "r²SCAN can give a metal moments that are too large, or that the real one lacks, and can choose the wrong order."], "structure": {"cell": {"a": 7.602, "b": 3.927, "c": 8.291, "beta": 110.38}, "sites": [["Y", "2e", 0.0994, 0.25, 0.2328], ["Y", "2e", 0.3065, 0.25, 0.9244], ["Y", "2e", 0.6354, 0.25, 0.3998], ["Co", "2e", 0.0413, 0.25, 0.5628], ["Rh", "2e", 0.6368, 0.25, 0.811]], "relaxed_in": "r²SCAN", "starting_structure": "a calculated one from the Alexandria database"}, "values": {"log_moment_slope_with_log_volume": 1.72, "hydrostatic_bulk_modulus_GPa": 65.0}, "ground_state": {"method": "r²SCAN", "program": "dft", "energy_above_hull_meV_per_atom": 40, "magnetic_order": "antiferromagnetic"}, "notes_on_the_results": {"notes": ["With 2% less and more volume (steps of 0.02 in ln V), and the shape and atoms relaxed, in the same magnetic order, the pressure changes by +1.38 and −1.22 GPa, which is a bulk modulus of 65.0 GPa. Each 1% of volume changes a by 0.25%, b by 0.09% and c by 0.56%, and the angles too.", "The integral of the spin density's size, which is 0.43 μB per atom, changes by −3.51% when squeezed and by +3.36% when stretched, so d ln m/d ln V is 1.72."]}, "run_times": {"this_property": ["r²SCAN relaxation in a fixed cell, 9 runs (20 atoms, 192 k-points, spin-polarised): from 98 s (2 steps) to 4.0 min (4 steps) on 16 vCPUs (AMD EPYC), summing to 26 min."]}}